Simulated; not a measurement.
{"formula": "HgTe", "space_group": "F-43m", "property": "thermal expansion", "method": {"name": "the quasi-harmonic approximation to first order (Grüneisen's relation), by finite displacements in r²SCAN+rVV10", "program": "The DFT code for the forces and stresses, with our own scripts for the phonons and their sums", "known_error": "In our test of r²SCAN on 24 metals, mostly elements, which left out unsettled results, the mean coefficient near 300 K was typically 10% from the measured one, and nine in ten were within 27%."}, "notes": ["The values leave out spin–orbit coupling."], "caution": "The crystal's structure or ground state is in some doubt; see the notes after the results.", "values": {"mean_linear_expansion_at_300_K_1e-6_per_K": null}, "structure": {"cell": {"a": 6.526}, "sites": [["Hg", "4a", 0, 0, 0], ["Te", "4c", 0.25, 0.25, 0.25]], "relaxed_in": "r²SCAN+rVV10", "starting_structure": "a measured one from the Crystallography Open Database"}, "measured": ["The measured bulk modulus is 42.3 GPa (quoted by Toher et al., arXiv:1611.05714, 2016).", "The measured heat capacity is 26.58 J/(K·mol of atoms), at 300 K (quoted by Adachi, Properties of Semiconductor Alloys, 2009).", "The measured linear thermal expansion is 4.7 × 10⁻⁶/K, at 300 K (quoted by Adachi, Properties of Semiconductor Alloys, 2009)."], "ground_state": {"method": "r²SCAN+rVV10", "program": "dft", "energy_above_hull_meV_per_atom": 0, "magnetic_order": "none"}, "notes_on_the_results": {"notes": ["The expansion isn't settled, since at the few wavevectors that were calculated some modes change so steeply with strain that by 300 K the terms which this first-order theory leaves out are large. The mode most at fault lies at 15 cm⁻¹, with 78% of its kinetic energy on Hg, and has a Grüneisen parameter of −9.0. Taken at face value it gives a mean linear coefficient of 1.8 × 10⁻⁶/K. The numbers that follow may be far off, and aren't counted as results. The phonons are frozen waves at 6 special wavevectors, in supercells of up to 12 atoms, with the crystal pulled and pushed by up to 0.8%. The wavevectors were chosen by the learned potentials PET-MAD and PET-OMat, which give −0.7 and 12.1 × 10⁻⁶/K for the mean coefficient, on structures that the potentials relaxed and DFT didn't.", "At 300 K the mean linear coefficient is 1.8 × 10⁻⁶/K. The mean coefficient is −0.2 at 100 K, 1.5 at 200 K, 1.9 at 400 K, 2.0 at 500 K, 2.1 at 700 K, 2.1 at 1000 K and 2.2 at 1300 K, and averages 2.0 from 300 to 1000 K. The modes and the stiffness are kept as at 0 K, so above 300 K a real crystal's coefficient usually rises further than these do.", "At 300 K the coefficient is the mean Grüneisen parameter, 0.20, times the heat capacity, 1.17 J/(K cm³), over three times the bulk modulus, 42.9 GPa by Reuss's bound, all at the volume that zero-point motion gives at 0 K. The first two multiply to the thermal pressure coefficient, by which the pressure rises at fixed volume: 0.23 MPa/K. The full quasi-harmonic approximation, which lets the crystal soften as it swells, gives 1.9 × 10⁻⁶/K, which is no surer.", "The lowest third of the modes, at 21 cm⁻¹ on average and with 77% of their kinetic energy on Hg, have a Grüneisen parameter of −2.94, and add −9.0 × 10⁻⁶/K to the mean coefficient. For the middle third (96 cm⁻¹, 56% on Hg) those are 1.74 and 5.3, and for the highest (133 cm⁻¹, 83% on Te) 1.87 and 5.6. Each parameter may be off by 0.4 or more.", "Modes with a negative Grüneisen parameter, which stiffen as the crystal swells, take 9.0 × 10⁻⁶/K from the mean coefficient, which is 83% of what the rest adds. They lie at 19 cm⁻¹ on average, with 77% of their kinetic energy on Hg.", "Zero-point motion changes the static crystal's volume by +0.25%, and warming to 300 K by a further −0.03%, which makes 34.81 Å³ per atom. That takes the bulk modulus from the static crystal's 43.4 GPa to 43.0. The heat capacity at 300 K is 24.5 J/(K·mol of atoms) at constant volume, and 24.5 at constant pressure.", "In DFT the crystal passes our test of stability at the wavevectors that give these numbers, near the volume that zero-point motion gives it. It is stable throughout the zone in the learned potentials PET-OMAD, PET-MAD and PET-OMat, on structures that the potentials relaxed and DFT didn't. Left out are defects, melting and other changes of phase, and any anharmonicity beyond the modes' shift with strain.", "A separate calculation of its harmonic spectrum, by frozen waves, found no imaginary mode at its own wavevectors.", "The remaining notes are on the crystal's structure and ground state.", "The ground state's bands, in r²SCAN+rVV10, touch or overlap only slightly, and that functional can close a real gap."]}, "run_times": {"this_property": ["The learned potential PET-OMAD, relaxation, and quasi-harmonic phonons in supercells (2-atom unit cell): 26 s on 4 vCPUs (AMD EPYC).", "The learned potential PET-MAD, relaxation, and quasi-harmonic phonons in supercells (2-atom unit cell): 46 s on 4 vCPUs (AMD EPYC).", "The learned potential PET-OMat, relaxation, and quasi-harmonic phonons in supercells (2-atom unit cell): 28 s on 4 vCPUs (AMD EPYC).", "r²SCAN+rVV10 single point, 10 runs: from 9 s (2 atoms, 15×15×15 k-mesh) to 4.0 min (4 atoms, 224 k-points) on 4 vCPUs (Intel Xeon), summing to 19 min.", "r²SCAN+rVV10 single point, 34 runs (12 atoms): from 48 s (72 k-points) to 4.4 min (84 k-points) on 16 vCPUs, summing to 52 min.", "Together these used 15 vCPU-hours."]}}